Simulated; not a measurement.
{"step": "Ge–H → H in one of that atom's back bonds", "site": "a dangling bond on Ge, backed by two Si and one Ge", "place": "0.5 Å into the Si₀.₅Ge₀.₅ from interface 2, relaxed Si₀.₅Ge₀.₅(001) under SiO₂", "stack": "SiO₂ on relaxed Si₀.₅Ge₀.₅(001)", "series": ["H that leaves one passivated site, to end in a back bond (at H112, a dangling bond on Ge, backed by two Si and one Ge) in a stack of SiO₂ on relaxed Si₀.₅Ge₀.₅(001), by the charge", "the step X–H → H in one of that atom's back bonds (X is the site's own atom), at the dangling bonds in a stack of SiO₂ on relaxed Si₀.₅Ge₀.₅(001)", "X–H → H in one of that atom's back bonds (X is the site's own atom), at the dangling bond that H112 leaves in a stack of SiO₂ on relaxed Si₀.₇₅Ge₀.₂₅(001), and in stacks of the same bonding, by the channel's share of Ge"], "model": "The clean cell has 212 atoms and is 11.1 × 11.1 Å in the plane. It repeats 18 Å of Si₀.₅Ge₀.₅ and 12 Å of amorphous SiO₂, with no vacuum. In the plane the Si₀.₅Ge₀.₅ has r²SCAN's lattice constant (a = 5.550 Å). The alloy is ordered, but its atoms that bond to the film's anions are all Si, and those that bear H are Ge. Its band edges are those of a 16-atom cell, which in r²SCAN lay within 0.06 eV (about 10% of the gap) of the mean of six random 64-atom ones. The film is one small, fully bonded network of about 2.2 g/cm³, which stands in for the glass. The channel's atoms with one, two and three bonds to O number 5, 2 and 1 at interface 1, and 4, 3 and 2 at interface 2. The cell is one of 48 networks that were annealed by switching bonds under a model of springs, with four H atoms on chosen sorts of site. The learned potential PET-MAD relaxed the lowest, and r²SCAN chose among eight for a low energy, a clean gap, a small field in the channel and a usual density. The cell was aged until 47 anneals and pushes with PET-MAD proposed nothing that r²SCAN put 0.01 eV lower. r²SCAN then relaxed its atoms and its period. A real interface has many local structures, and this is only one.", "method": "Plane-wave PAW DFT in our DFT code, with waves that fade out about a cutoff of 510 eV and end at 561, the one k-point (¼, ¼, ¼) and 0.01 eV of Gaussian smearing. A model of springs sketched routes for this step, with its possible partners and the sides from which they meet. A learned potential followed those, and proposed 3 routes. The meta-GGA r²SCAN took a single point at each one's top, and relaxed the ends of each, with all atoms free in a fixed lattice. It ran a climbing-image nudged elastic band of five inner images on 2 of them, and the one with about the lowest top is given, with a preference for the named bonds and for low ends. The screened hybrid HSE06 then relaxed that route's ends and band again. The values in the double range-separated hybrid HISS are single points on HSE06's structures. The values in the GGA RPBE are single points on r²SCAN's structures. The periodic images of each stage's fitted dipole are removed by this study's own model of layered dielectrics. Every functional's start, top and end were solved with a search for lower electronic states. This is one step at one site of one model, and another mechanism can be lower. The energies have no vibrations, tunnelling or temperature.", "known_errors": "Against 10 measured activation energies of H₂'s reaction with dangling bonds and of the H's loss, with zero-point terms, HSE06 was 0.35 eV off on average (16% of their size). That missed our marks, but beat predicting no change between like cases. The others' mean misses were: HISS 0.36 eV (17%), r²SCAN 0.39 eV (18%). At the Si and Ge of a channel, its barriers counted from H₂ in the gas were on average 0.33 eV too low (21%), and its energies to free an H atom 0.48 eV too high (18%). Some of the measured barriers count from H₂ dissolved in the oxide, which could move that first error by 0.1 eV (6%) either way. Those are all in Si, SiGe, SiC or SiO₂, and no other material's, passivant's or step's energy was checked. In 162 cases drawn at random, a wider search from another seed found a top over 0.1 eV lower in r²SCAN for 11, by up to 1.05 eV (65% of its barrier). In 124 cases, VASP's r²SCAN barrier on the same structures differed by 0.01 eV on average (0.9%).", "notes": ["In r²SCAN another route's end, with the products placed otherwise, lies 0.49 eV under this one's, so the barrier from there is that much higher."], "conventions": "The reaction energy is the end's less the start's. Each is this route's own local minimum, with the reactants or the products side by side, and their lowest form can lie well under it. Atoms keep their numbers in the clean stack, but for added ones and the site's own H, which follow those, and z runs across the layers. Each near atom is given in one periodic image, so a bond may cross the cell's edge. An IAO charge is an atom's charge in our DFT code's intrinsic atomic orbitals.", "bonds_in_HSE06": {"broken": ["Ge5–Ge13"], "formed": ["Ge13–H213"]}, "barrier_eV": {"HSE06": 1.49, "HISS": 1.66, "r²SCAN": 1.41, "RPBE": 1.29}, "reverse_barrier_eV": {"HSE06": 0.07, "HISS": 0.1, "r²SCAN": 0.05, "RPBE": 0.07}, "reaction_energy_eV": {"HSE06": 1.41, "HISS": 1.56, "r²SCAN": 1.36, "RPBE": 1.22}, "agreement_of_the_functionals": {"spread_of_the_barrier": "0.37 eV, or 25% of HSE06's barrier", "all_give_the_reaction_energy_one_sign": true}, "paths": {"HSE06": {"distance_along_it_angstrom": [0.0, 0.4, 0.97, 1.15, 1.57, 2.0, 2.55], "uncorrected_energy_eV": [0.0, 0.05, 0.39, 0.59, 1.21, 1.49, 1.41], "lengths_angstrom": {"Ge5–Ge13": [2.47, 2.46, 2.47, 2.5, 2.72, 2.97, 3.25], "Ge13–H213": [3.39, 3.23, 2.78, 2.61, 2.26, 1.94, 1.69]}}, "r²SCAN": {"distance_along_it_angstrom": [0.0, 0.51, 0.97, 1.45, 1.99, 2.24, 2.52], "uncorrected_energy_eV": [0.0, 0.09, 0.38, 1.04, 1.41, 1.38, 1.36], "lengths_angstrom": {"Ge5–Ge13": [2.47, 2.45, 2.46, 2.67, 2.99, 3.11, 3.23], "Ge13–H213": [3.39, 3.15, 2.78, 2.35, 1.95, 1.79, 1.71]}}}, "hydrogen's_vibrations_in_r²SCAN": {"moving_atoms_with_all_others_held": ["H213"], "harmonic_modes_per_cm": {"start": [549, 636, 2137], "top": [135, 582, 1785], "end": [517, 774, 1524]}, "note": "The top's unstable mode needs atoms that are held here, so it isn't among these, and the top's zero-point term keeps a mode too many.", "zero_point_energy_to_add_eV": {"barrier": {"H": -0.051, "D": -0.036}, "reverse_barrier": {"H": -0.019, "D": -0.014}, "reaction_energy": {"H": -0.031, "D": -0.022}}}, "rates": {"about": "Estimates as (kT/h) exp(−barrier/kT), with any zero-point term above, and with no entropy or tunnelling. They are for atoms that already lie as at that end, so the supply of a reactant isn't in them. A barrier under 0.15 eV has none, nor has a path with no top between its ends, or an end that is held or that lies over a dip. The isotope ratio is from the harmonic partition functions of the modes above. An error of 0.1 eV is a factor of 18 at 125 °C, and of 6 at 400 °C.", "forward at 125 °C": {"log10_per_second": {"HSE06": -5.3, "HISS": -7.4, "r²SCAN": -4.3, "RPBE": -2.8}, "spread_in_decades": 4.6, "rate_over_that_with_D_for_every_moving_H": 1.3}, "forward at 400 °C": {"log10_per_second": {"HSE06": 2.4, "HISS": 1.1, "r²SCAN": 3.0, "RPBE": 3.9}, "spread_in_decades": 2.8, "rate_over_that_with_D_for_every_moving_H": 1.1}}, "electrons_in_HSE06": {"gap of Si₀.₅Ge₀.₅, eV": 0.93, "start": {"iao_charges": {"H213": -0.01, "Ge5": -0.05, "Ge13": -0.08}}, "top": {"iao_charges": {"H213": -0.01, "Ge5": -0.11, "Ge13": 0.0}}, "end": {"iao_charges": {"H213": -0.07, "Ge5": -0.06, "Ge13": 0.07}}}, "ends_in_HSE06": {"start": [{"atom": "H213", "bonds_angstrom": {"Ge5": 1.523}}, {"atom": "Ge5", "bonds_angstrom": {"H213": 1.523, "Si14": 2.417, "Si4": 2.425, "Ge13": 2.473}, "bond_angles_degrees": [102.0, 107.8, 109.9, 111.1, 111.8, 114.1]}, {"atom": "Ge13", "bonds_angstrom": {"Si2": 2.403, "Si21": 2.428, "Ge18": 2.437, "Ge5": 2.473}, "bond_angles_degrees": [98.6, 100.2, 103.3, 115.7, 117.7, 121.6]}], "end": [{"atom": "H213", "bonds_angstrom": {"Ge13": 1.687, "Ge5": 1.719}, "bond_angles_degrees": [145.0]}, {"atom": "Ge5", "bonds_angstrom": {"H213": 1.719, "Si4": 2.486, "Si14": 2.492}, "bond_angles_degrees": [97.5, 102.4, 103.2]}, {"atom": "Ge13", "bonds_angstrom": {"H213": 1.687, "Si2": 2.402, "Si21": 2.403, "Ge18": 2.424}, "bond_angles_degrees": [89.5, 102.5, 108.5, 115.2, 117.1, 122.7]}]}, "near_atoms_in_HSE06_angstrom": {"start": {"H213": [0.87, -0.86, -1.0], "Ge5": [0.14, -1.38, 0.23], "Ge13": [-0.87, 0.4, 1.63], "O157": [2.02, 1.29, -0.53], "O161": [0.13, 1.56, -2.41], "Si2": [-1.8, 2.26, 0.43], "O168": [-2.15, 1.84, -1.14], "Si126": [1.41, 2.24, -1.7], "Si14": [1.73, -2.37, 1.76], "Si4": [-1.5, -3.0, -0.5], "Si6": [3.02, 1.92, 0.62], "Si21": [0.43, 1.63, 3.26], "Si7": [0.12, 3.77, 0.47], "Ge18": [-2.38, -0.94, 3.0], "O110": [-2.96, -2.67, 0.16], "Si16": [1.69, 3.12, 2.04], "O191": [-1.55, -3.13, -2.14], "O111": [-1.13, -4.45, 0.13], "Si8": [3.43, -3.36, 0.53], "O207": [2.77, -3.94, -0.85], "Si23": [0.48, -3.89, 3.01], "Ge31": [-0.99, 3.15, 4.44]}, "top, those over 0.1 Å from the start": {"H213": [0.0, 0.0, 0.0], "Ge5": [0.42, -1.52, -0.17]}, "end, those over 0.1 Å from the start": {"H213": [-0.18, -0.08, 0.4], "Ge5": [0.51, -1.48, -0.32], "Ge13": [-0.95, 0.54, 1.77]}}, "other_routes_in_r²SCAN": ["Its top lies 0.02 eV over the given one's."], "run_times": ["r²SCAN relaxation in our DFT code (212 atoms): 49 s on 16 vCPUs (AMD EPYC).", "r²SCAN single point with a search for lower states in our DFT code, 4 runs (212 atoms): 142 to 445 s each on 16 vCPUs (AMD EPYC, Intel Xeon).", "sketches of the reaction's routes from a model of springs: 5 s on 2 vCPUs (AMD EPYC).", "searches for saddles and their ends with a learned potential, and not DFT (212 atoms): 10 s on one shared H100.", "r²SCAN single point in our DFT code, 3 runs (212 atoms): 52 to 117 s each on 16 vCPUs (Intel Xeon).", "r²SCAN relaxation of a reaction's end in our DFT code, 6 runs (212 atoms): 93 to 208 s each on 16 vCPUs (AMD EPYC, AMD EPYC 9755, Intel Xeon).", "r²SCAN elastic band in our DFT code, 2 runs (212 atoms): 496 to 1,353 s each on 16 vCPUs (AMD EPYC, Intel Xeon).", "HSE06 relaxation in our DFT code (212 atoms): 384 s on 16 vCPUs (AMD EPYC).", "HSE06 single point with a search for lower states in our DFT code (212 atoms): 36 s on one H100.", "HSE06 relaxation of a reaction's end in our DFT code, 2 runs (212 atoms): 359 to 453 s each on 16 vCPUs (AMD EPYC, Intel Xeon).", "HSE06 elastic band in our DFT code (212 atoms): 1,296 s on 32 vCPUs (AMD EPYC).", "HSE06 single point with a search for lower states in our DFT code, 3 runs (212 atoms): 637 to 1,438 s each on 32 vCPUs (AMD EPYC, AMD EPYC 9755, Intel Xeon).", "HISS single point with a search for lower states in our DFT code, 3 runs (212 atoms): 966 to 1,050 s each on 32 vCPUs (AMD EPYC 9755, Intel Xeon).", "HISS single point with a search for lower states in our DFT code (212 atoms): 56 s on one H200.", "RPBE single point with a search for lower states in our DFT code, 4 runs (212 atoms): 88 to 508 s each on 16 vCPUs (AMD EPYC, AMD EPYC 9755, Intel Xeon).", "r²SCAN displacements of hydrogen in our DFT code, 3 runs (212 atoms): 141 to 293 s each on 16 vCPUs (AMD EPYC, Intel Xeon)."]}